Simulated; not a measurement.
{"title": "On GaF₃(01-12) at its fivefold site, one Ga atom takes 2 HCOO in exchange for the surface's halide", "sort": "ligand exchange", "process": "A model of a step in thermal atomic layer etching. Materials and reagents are varied systematically, so this pair needn't be a known or workable etch.", "surface": "GaF₃(01-12) at its fivefold site. The reacting atom is one of the top Ga atoms, chosen for its low coordination. It starts with 5 F as neighbours, of which no F is terminal.", "notation": "Each energy is that of its equation's right side less the left, so it's negative where energy is released. What isn't in square brackets is a gas.", "series": [{"series": "On fluorides and fluorinated surfaces, a metal atom takes 2 HCOO in exchange for the surface's halide", "what_changes": "the surface", "here": "GaF₃(01-12) at its fivefold site"}, {"series": "On surfaces of GaF₃, a metal atom takes 2 HCOO in exchange for the surface's halide", "what_changes": "the face or the site", "here": "GaF₃(01-12) at its fivefold site"}, {"series": "On the fivefold site of the (01-12) face of a trifluoride of corner-sharing octahedra, a metal atom takes 2 HCOO in exchange for the surface's halide", "what_changes": "the compound", "here": "GaF₃"}, {"series": "On GaF₃(01-12) at its fivefold site, one Ga atom takes 2 of an anionic ligand in exchange for the surface's halide", "what_changes": "the ligand", "here": "HCOO"}, {"series": "On GaF₃(01-12) at its fivefold site, one Ga atom takes one HCOO after another", "what_changes": "their number", "here": 2}], "method": {"slab": "The slab was cut from the crystal, at r²SCAN+rVV10's lattice, as a stoichiometric and nonpolar one whose ending the learned potential PET-MAD chose. Both its sides were relaxed in r²SCAN+rVV10 before its lowest atoms were held. For this record DFT relaxed all but the 56 held atoms of the slab's 192 (Ga₄₈F₁₄₄), in a periodic cell of 14.21 by 14.21 Å at 86° (2.01 nm²) that is 30 Å high.", "dft": "Plane-wave PAW DFT in our DFT code, with a cutoff of 570 eV (around which the plane waves fade out), the Γ point alone, Gaussian smearing of 0.02 eV and a dipole correction. Each gas is one molecule in a box, at the same cutoff. Structures were converged on r²SCAN+rVV10's own forces, to 0.03 eV/Å unless a doubt says otherwise, by our optimiser, in which a learned potential only chooses the next point. Each energy is then a single point with a search for lower electronic states, magnetic ones included. The values in HSE06-D3(BJ), rev-vdW-DF2, RPBE and ωB97M-V are such single points on r²SCAN+rVV10's structures, and not those methods' own minima or saddles. RPBE has no dispersion term, so can put a state that dispersion binds, as it does a large adsorbed molecule, far too high.", "search": "Each changed surface was searched with the potential PET-MAD-S 1.6, learned from r²SCAN without spin, with D3(BJ) added, in 144 to 576 relaxations from random starts, short hot dynamics, ligands placed anew and hops of anions. Only forms in which every ligand is whole and bonded to the reacting atom, and no other metal atom has moved by over 1.6 Å, were counted. Those counts include a deeper search, from new starts and with more moves of anions, for the surface with 2 HCOO on its Ga atom and 2 F fewer and the surface without its Ga atom and 3 F. The vacancy was also searched without the limit on moves. More starts were then made from these states' forms and their relatives' (with other ligands, or more or fewer, on this slab or a like one), and most were first relaxed and ranked with a second learned potential. Such a start led DFT to the given form of [the surface without its Ga atom and 3 F, with its other metal atoms free to change sites]. This record's counts and times leave out that ranking, and the starts that weren't kept. Molecules' shapes and spins were searched with the learned potential OrbMol-v2. DFT relaxed the lowest one or few of each, and its own lowest is given. A lower form may exist.", "crystal": "The bulk crystal is GaF₃ in the space group R-3c, relaxed in r²SCAN+rVV10, with a 5×5×5 mesh of k-points."}, "known_errors": ["This sort missed our check against the temperatures at which chlorosilanes and TiCl₄ begin to etch fluoride powders, which tests only an order. Over 17 cases, the energy of an atom's whole removal from one flat face in r²SCAN+rVV10 put 28 of 38 like pairs (74%) in the measured order, where the mark was 75% and chance gives 50%. Those cases rest on seven slabs, and no other ligand or sort of surface was tested.", "A search with twice the effort and another seed led DFT to a form of one of the changed surfaces over 0.1 eV lower in 11 of 46 repeated cases (by up to 1.33 eV). Those repeats were made without any deeper search. On halides, slabs with 1.5 to 2.1 times the atoms changed 12 cases' energies by 0.076 eV on average (2.1% of their mean size), and by at most 0.22. VASP, on the same structures and where it found the same total moments, changed 26 cases' energies by 0.035 eV on average (1.3% of their mean size), and by at most 0.18. A finer k-mesh changed 24 cases' energies by 0.007 eV on average (0.2% of their mean size), and by at most 0.08.", "With two or more ligands on the atom, one search alone can miss a far lower form. ", "Molecules and crystals passed our check of the changes between like cases, against measured or tabulated enthalpies, which include the vibrations that these energies lack. r²SCAN+rVV10's mean errors, with their shares of the enthalpies' mean size, were 0.17 eV (5%) for 19 sublimations of halides, 0.10 eV (9%) for 13 gaseous dimers and adducts, 0.31 eV (33%) for 9 gas reactions that each exchange two to four F for Cl (half of it from InF₃ alone) and 0.33 eV (35%) for 4 reactions that form gaseous acetylacetonates. In the first two groups its values mostly lie above the enthalpies. On r²SCAN+rVV10's structures the four shares were 4, 8, 50 and 52% in HSE06-D3(BJ); 11, 10, 39 and 46% in rev-vdW-DF2; 43, 42, 41 and 53% in RPBE; 4, 5, 35 and 24% in ωB97M-V.", "Energies are electronic ones, extrapolated to no smearing, with no zero-point, thermal or entropy terms and no spin–orbit coupling. They hold for this slab and coverage, and the slab's size wasn't varied for this case.", "These are differences between minima. No barrier was calculated, nor any decomposition of the ligands, and each gas is the one written molecule, though some would condense or form larger ones."], "values": [{"quantity": "energy to take up the last ligand from its acid", "definition": "[the surface with 1 HCOO on its Ga atom and 1 F fewer] + HCOOH → [the surface with 2 HCOO on its Ga atom and 2 F fewer] + HF", "eV": {"r²SCAN+rVV10": -0.38, "HSE06-D3(BJ)": -0.2, "rev-vdW-DF2": -0.22, "RPBE": 0.48, "ωB97M-V": -0.38}, "agreement": "The 4 methods with dispersion agree on the sign, and span 0.18 eV, or 47% of r²SCAN+rVV10's value. RPBE, without dispersion, has the opposite sign to r²SCAN+rVV10."}, {"quantity": "energy for the atom to leave with its ligands", "definition": "[the surface with 2 HCOO on its Ga atom and 2 F fewer] → [the surface without its Ga atom and 3 F] + GaF(HCOO)₂", "eV": {"r²SCAN+rVV10": 5.67, "HSE06-D3(BJ)": 4.95, "rev-vdW-DF2": 4.45, "RPBE": 2.03, "ωB97M-V": 5.52}, "agreement": "The 4 methods with dispersion agree on the sign, and span 1.22 eV, or 22% of r²SCAN+rVV10's value. RPBE, without dispersion, has the same sign as r²SCAN+rVV10."}, {"quantity": "energy for the atom to leave as its plain halide", "definition": "[the starting surface] → [the surface without its Ga atom and 3 F] + GaF₃", "eV": {"r²SCAN+rVV10": 4.76, "HSE06-D3(BJ)": 4.23, "rev-vdW-DF2": 3.73, "RPBE": 2.28, "ωB97M-V": 4.55}, "agreement": "The 4 methods with dispersion agree on the sign, and span 1.03 eV, or 22% of r²SCAN+rVV10's value. RPBE, without dispersion, has the same sign as r²SCAN+rVV10."}, {"quantity": "energy of the whole removal from this site", "definition": "[the starting surface] + 2 HCOOH → [the surface without its Ga atom and 3 F] + GaF(HCOO)₂ + 2 HF", "eV": {"r²SCAN+rVV10": 4.14, "HSE06-D3(BJ)": 3.7, "rev-vdW-DF2": 3.26, "RPBE": 2.06, "ωB97M-V": 3.99}, "agreement": "The 4 methods with dispersion agree on the sign, and span 0.88 eV, or 21% of r²SCAN+rVV10's value. RPBE, without dispersion, has the same sign as r²SCAN+rVV10."}, {"quantity": "energy of the vacancy's healing", "definition": "[the surface without its Ga atom and 3 F] → [the surface without its Ga atom and 3 F, with its other metal atoms free to change sites]", "eV": {"r²SCAN+rVV10": -1.06, "HSE06-D3(BJ)": -1.05, "rev-vdW-DF2": -1.06, "RPBE": -1.36, "ωB97M-V": -1.1}, "agreement": "The 4 methods with dispersion agree on the sign, and span 0.05 eV, or 5% of r²SCAN+rVV10's value. RPBE, without dispersion, has the same sign as r²SCAN+rVV10."}, {"quantity": "energy of the whole removal from the bulk crystal", "definition": "[one Ga atom's share of the bulk crystal] + 2 HCOOH → GaF(HCOO)₂ + 2 HF", "eV": {"r²SCAN+rVV10": 2.31, "HSE06-D3(BJ)": 2.0, "rev-vdW-DF2": 1.75, "RPBE": 0.92, "ωB97M-V": 2.19}, "agreement": "The 4 methods with dispersion agree on the sign, and span 0.56 eV, or 24% of r²SCAN+rVV10's value. RPBE, without dispersion, has the same sign as r²SCAN+rVV10."}], "notes": ["In the search for the surface with 2 HCOO on its Ga atom and 2 F fewer, the learned potential met a form 1.08 eV below its own lowest, in which a ligand broke up or bonded to another atom than a metal's, and which DFT didn't calculate. That form was passed over, so the state may be metastable.", "The energies of leaving and removal are to the vacancy at the atom's own site. Adding the energy of healing gives them once its neighbours have moved."], "states": {"about": "All of these are r²SCAN+rVV10's, unless a key names another method. An atom's number is its place in the cell, and a bonded neighbour is any atom within about 1.3 times the sum of the covalent radii. A slab's gap and edges are those of the whole thin slab at its k-points, surface states and underside included, so they aren't the material's own. Where a molecule has no bound empty level, its LUMO is a state of its box. The dipole is the whole cell's, and is positive where its positive end is on top. Numbers differ from state to state. Positions are those of the reacting atom, its ligands and their bonded neighbours, or of the atoms around a vacancy, with the vacuum along +z.", "each": [{"state": "the starting surface", "formula": "Ga₄₈F₁₄₄", "bonded_neighbours_Å": {"Ga44": "F173 1.83, F96 1.84, F172 1.84, F171 1.85, F175 1.85"}, "bonds_that_tie_it_to_the_surface_Å": {"Ga44": [1.83, 1.84, 1.84, 1.85, 1.85]}, "bader_charges_e": {"Ga44": 2.23}, "gap_eV": {"r²SCAN+rVV10": 4.49, "HSE06-D3(BJ)": 6.03}, "band_edges_from_the_vacuum_eV": {"r²SCAN+rVV10": {"highest_filled": -10.25, "lowest_empty": -5.76}, "HSE06-D3(BJ)": {"highest_filled": -11.43, "lowest_empty": -5.4}}, "dipole_e_Å": 0.0, "positions_Å": "Ga44 1.17 7.77 14.68; F96 -0.48 7.32 15.37; F171 2.97 8.10 14.45; F172 1.01 9.45 15.44; F173 0.60 8.18 12.99; F175 1.55 5.98 14.48"}, {"state": "the surface with 1 HCOO on its Ga atom and 1 F fewer", "formula": "Ga₄₈CHO₂F₁₄₃", "bonded_neighbours_Å": {"Ga44": "F172 1.88, F171 1.88, F96 1.89, F173 1.91, F175 1.93, O192 1.92"}, "bonds_that_tie_it_to_the_surface_Å": {"Ga44": [1.88, 1.88, 1.89, 1.91, 1.93]}, "ligands'_bonds_to_metal_atoms_Å": ["HCOO: O192–Ga44 1.92, O194–Ga45 1.89"], "rise_from_its_starting_place_Å": 0.2, "bader_charges_e": {"Ga44": 2.22, "O192": -1.24, "O194": -1.25, "sum over the ligands": -0.62}, "gap_eV": {"r²SCAN+rVV10": 4.43, "HSE06-D3(BJ)": 5.81}, "dipole_e_Å": 0.59}, {"state": "the surface with 2 HCOO on its Ga atom and 2 F fewer", "formula": "Ga₄₈C₂H₂O₄F₁₄₂", "other_starts_relaxed_by_dft_lie_higher_by_eV": [0.09], "bonded_neighbours_Å": {"Ga44": "F174 1.89, F181 1.89, F171 1.91, F172 1.91, O195 1.92, O191 1.96"}, "bonds_that_tie_it_to_the_surface_Å": {"Ga44": [1.89, 1.89, 1.91, 1.91]}, "ligands'_bonds_to_metal_atoms_Å": ["HCOO: O191–Ga44 1.96, O193–Ga46 1.89", "HCOO: O195–Ga44 1.92, O197–Ga15 1.93"], "rise_from_its_starting_place_Å": 0.22, "bader_charges_e": {"Ga44": 2.2, "O191": -1.26, "O193": -1.24, "O195": -1.25, "O197": -1.19, "sum over the ligands": -1.23}, "gap_eV": {"r²SCAN+rVV10": 4.48, "HSE06-D3(BJ)": 6.02}, "band_edges_from_the_vacuum_eV": {"r²SCAN+rVV10": {"highest_filled": -9.27, "lowest_empty": -4.79}, "HSE06-D3(BJ)": {"highest_filled": -10.43, "lowest_empty": -4.4}}, "dipole_e_Å": 1.09, "positions_Å": "Ga15 -2.85 7.77 15.09; Ga44 1.41 7.71 14.91; Ga46 4.84 7.76 14.97; F171 1.05 9.52 15.37; F172 0.73 8.06 13.15; F174 1.65 5.90 14.41; F181 3.12 8.19 14.27; O191 2.16 7.53 16.71; C192 3.21 7.92 17.27; O193 4.33 8.19 16.74; H194 3.17 8.04 18.36; O195 -0.37 7.35 15.53; C196 -0.81 7.63 16.68; O197 -2.02 7.91 16.83; H198 -0.15 7.64 17.55"}, {"state": "HCOOH", "formula": "CH₂O₂", "bonded_neighbours_Å": {"H1": "O2 0.97"}, "bader_charges_e": {"H1": 0.59, "O4": -1.21}}, {"state": "HF", "formula": "HF", "bonded_neighbours_Å": {"H1": "F2 0.92"}, "bader_charges_e": {"H1": 0.72, "F2": -0.72}}, {"state": "the surface without its Ga atom and 3 F", "formula": "Ga₄₇F₁₄₁", "other_starts_relaxed_by_dft_lie_higher_by_eV": [0.08, 0.1, 0.12, 0.19], "bonded_neighbours_Å": {"F170": "Ga40 1.77", "F172": "Ga44 1.72", "F95": "Ga15 1.73", "Ga47": "F180 1.72, F158 1.84, F173 1.89, F166 1.92, F76 1.93", "Ga44": "F172 1.72, F168 1.85, F169 1.89, F98 1.91, F171 1.92", "Ga45": "F179 1.72, F140 1.83, F127 1.86, F148 1.94, F167 1.97", "Ga31": "F174 1.86, F138 1.87, F141 1.90, F139 1.91, F137 1.92, F140 1.94"}, "gap_eV": {"r²SCAN+rVV10": 4.33, "HSE06-D3(BJ)": 5.87}, "dipole_e_Å": 0.64, "positions_Å": "Ga31 8.52 7.81 14.83; Ga44 1.09 4.17 14.93; Ga45 5.00 7.67 15.12; Ga47 1.45 11.27 14.92; F95 12.64 7.85 16.36; F170 0.66 8.26 12.97; F172 1.39 5.84 15.25"}, {"state": "GaF(HCOO)₂", "formula": "GaC₂H₂O₄F", "bonded_neighbours_Å": {"Ga1": "F2 1.73, O7 1.97, O5 1.97, O3 2.03, O9 2.04, C8 2.32, C4 2.32"}, "bader_charges_e": {"Ga1": 2.0, "F2": -0.72, "O3": -1.22, "O5": -1.21, "O7": -1.21, "O9": -1.22}, "homo_lumo_gap_eV": {"r²SCAN+rVV10": 6.16, "HSE06-D3(BJ)": 7.54}, "positions_Å": "Ga1 8.39 8.86 8.00; F2 9.02 9.28 6.44; O3 8.33 6.83 8.08; C4 7.08 6.95 8.10; O5 6.57 8.11 8.08; H6 6.43 6.07 8.12; O7 9.56 9.17 9.56; C8 8.96 10.28 9.75; O9 8.03 10.61 8.98; H10 9.27 10.92 10.58"}, {"state": "GaF₃", "formula": "GaF₃", "bonded_neighbours_Å": {"Ga1": "F4 1.72, F2 1.72, F3 1.72"}, "bader_charges_e": {"Ga1": 2.07, "F4": -0.69}}, {"state": "the surface without its Ga atom and 3 F, with its other metal atoms free to change sites", "formula": "Ga₄₇F₁₄₁", "other_starts_relaxed_by_dft_lie_higher_by_eV": [0.74, 0.94, 0.95, 1.15, 1.26], "bonded_neighbours_Å": {"F172": "Ga45 1.95, Ga44 1.96", "Ga45": "F95 1.85, F170 1.86, F169 1.90, F172 1.95, F97 1.98, F96 1.99", "F169": "Ga45 1.90, Ga47 1.97", "F170": "Ga45 1.86, Ga40 1.89", "F95": "Ga45 1.85, Ga15 1.92", "Ga15": "F174 1.71, F179 1.89, F99 1.90, F177 1.91, F95 1.92", "Ga31": "F139 1.72, F138 1.84, F137 1.90, F166 1.91, F127 2.01", "Ga16": "F102 1.85, F101 1.87, F100 1.89, F177 1.90, F99 1.91, F98 1.93"}, "gap_eV": {"r²SCAN+rVV10": 4.44, "HSE06-D3(BJ)": 5.98}, "dipole_e_Å": 0.3}]}, "run_times": ["r²SCAN+rVV10 relaxation in our DFT code, with the learned potential PET-MAD choosing the steps, 15 runs (188 to 198 atoms): 59 to 362 s each on 16 vCPUs (AMD EPYC, AMD EPYC 9755, Intel Xeon).", "r²SCAN+rVV10 single point in our DFT code, with a search for lower electronic states, 15 runs (188 to 198 atoms): 98 to 434 s each on 16 vCPUs (AMD EPYC, AMD EPYC 9755, Intel Xeon).", "search for low forms with the learned potential PET-MAD and D3(BJ), 7 runs (188 to 198 atoms): 2,056 to 7,136 s each on 16 vCPUs (AMD EPYC, Intel Xeon).", "search for low forms with the learned potential PET-MAD and D3(BJ) (192 atoms): 2,441 s on 32 vCPUs (Intel Xeon).", "rev-vdW-DF2 single point in our DFT code, with a search for lower electronic states, 5 runs (188 to 198 atoms): 71 to 220 s each on 16 vCPUs (AMD EPYC, AMD EPYC 9755).", "RPBE single point in our DFT code, with a search for lower electronic states, 5 runs (188 to 198 atoms): 50 to 176 s each on 16 vCPUs (AMD EPYC, AMD EPYC 9755, Intel Xeon, Intel Xeon 6975P-C).", "HSE06-D3(BJ) single point in our DFT code, with a search for lower electronic states, 2 runs (188 to 192 atoms): 20 to 21 s each on one H200.", "ωB97M-V single point in our DFT code, with a search for lower electronic states (192 atoms): 58 s on one H200.", "HSE06-D3(BJ) single point in our DFT code, with a search for lower electronic states (195 atoms): 1,442 s on 16 vCPUs (Intel Xeon).", "a run of our DFT code that needed more memory (195 atoms): 843 s on 16 vCPUs (Intel Xeon).", "ωB97M-V single point in our DFT code, with a search for lower electronic states (195 atoms): 1,728 s on 32 vCPUs (AMD EPYC).", "HSE06-D3(BJ) single point in our DFT code, with a search for lower electronic states, 2 runs (188 to 198 atoms): 21 to 25 s each on one H100.", "ωB97M-V single point in our DFT code, with a search for lower electronic states, 3 runs (188 to 198 atoms): 59 to 76 s each on one H100.", "search for a molecule's low forms with the learned potential OrbMol-v2, 4 runs (2 to 10 atoms): 11 to 16 s each on 8 vCPUs (AMD EPYC).", "r²SCAN+rVV10 relaxation of a molecule in our DFT code, with the learned potential OrbMol-v2 choosing the steps, 4 runs (2 to 10 atoms): 12 to 23 s each on 16 vCPUs (AMD EPYC).", "r²SCAN+rVV10 single point of a molecule in our DFT code, with a search for lower electronic states, 4 runs (2 to 10 atoms): 29 to 41 s each on 8 vCPUs (AMD EPYC).", "rev-vdW-DF2 single point of a molecule in our DFT code, with a search for lower electronic states, 4 runs (2 to 10 atoms): 18 to 29 s each on 8 vCPUs (AMD EPYC).", "RPBE single point of a molecule in our DFT code, with a search for lower electronic states, 4 runs (2 to 10 atoms): 9 to 18 s each on 8 vCPUs (AMD EPYC).", "HSE06-D3(BJ) single point of a molecule in our DFT code, with a search for lower electronic states, 3 runs (2 to 5 atoms): 19 to 28 s each on 8 vCPUs (AMD EPYC).", "ωB97M-V single point of a molecule in our DFT code, with a search for lower electronic states, 3 runs (2 to 5 atoms): 61 to 72 s each on 8 vCPUs (AMD EPYC).", "HSE06-D3(BJ) single point of a molecule in our DFT code, with a search for lower electronic states (10 atoms): 9 s on one H200.", "ωB97M-V single point of a molecule in our DFT code, with a search for lower electronic states (10 atoms): 17 s on one H200.", "r²SCAN+rVV10 single point of the bulk crystal in our DFT code, with a search for lower electronic states (8 atoms): 5 s on 16 vCPUs (AMD EPYC).", "rev-vdW-DF2 single point of the bulk crystal in our DFT code, with a search for lower electronic states (8 atoms): 5 s on 16 vCPUs (AMD EPYC).", "RPBE single point of the bulk crystal in our DFT code, with a search for lower electronic states (8 atoms): 4 s on 16 vCPUs (AMD EPYC).", "HSE06-D3(BJ) single point of the bulk crystal in our DFT code, with a search for lower electronic states (8 atoms): 56 s on 16 vCPUs (AMD EPYC).", "ωB97M-V single point of the bulk crystal in our DFT code, with a search for lower electronic states (8 atoms): 18 s on one H200."]}